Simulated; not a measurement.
{"formula": "ScCoC2", "space_group": "P4/nmm", "property": "Raman spectrum", "method": {"name": "harmonic modes at Γ, from force constants by perturbation theory in r²SCAN", "program": "The DFT code, with our own scripts for the modes and their symmetries", "known_error": "In our tests on 8 metals, half of 23 measured Raman lines were met within 2.1%, but three were 13 to 15% off."}, "notes": ["Only a few kinds of bond are examined in naming a mode's motion, so it may also stretch others.", "The lines' areas aren't calculated.", "The k-points can move a metal's low modes far: in our tests a denser mesh raised one by half in one metal, and made a large imaginary one real in another.", "The remaining notes are on the crystal's structure and ground state.", "A real form can lie above another if it is made at high pressure or temperature. DFT can also misrank two forms, as r²SCAN puts rutile above anatase, and hcp Co above bcc.", "r²SCAN puts the magnetic metals Cr, Fe and Co too low in energy beside many of their compounds, so one that has been made can seem unstable, most of all where that element is among its competing phases."], "caution": "Some of these results are doubtful; see the notes after them.", "structure": {"origin_choice": 2, "cell": {"a": 3.339, "c": 7.173}, "sites": [["Sc", "2c", 0.25, 0.25, 0.3459], ["Co", "2a", 0.75, 0.25, 0], ["C", "2c", 0.25, 0.25, 0.6533], ["C", "2c", 0.25, 0.25, 0.8502]], "relaxed_in": "r²SCAN", "starting_structure": "a calculated one from the Materials Project"}, "values": {"lines_allowed_by_symmetry": 8, "strongest_line_cm-1": null, "strongest_line_percent_of_area": null, "strongest_line_efficiency_1e-9_per_cm_per_sr": null, "total_efficiency_1e-9_per_cm_per_sr": null, "lines": [{"frequency_cm-1": 214, "symmetry": "Eg", "kinetic_energy_and_motion": "Sc 92%"}, {"frequency_cm-1": 224, "symmetry": "B1g", "kinetic_energy_and_motion": "Co 100%"}, {"frequency_cm-1": 283, "symmetry": "A1g", "kinetic_energy_and_motion": "Sc 98%"}, {"frequency_cm-1": 352, "symmetry": "Eg", "kinetic_energy_and_motion": "Co 76%, C 23%"}, {"frequency_cm-1": 449, "symmetry": "Eg", "kinetic_energy_and_motion": "C 75%, Co 19%; shifts C₂ groups"}, {"frequency_cm-1": 508, "symmetry": "Eg", "kinetic_energy_and_motion": "C 94%; turns C₂ groups"}, {"frequency_cm-1": 511, "symmetry": "A1g", "kinetic_energy_and_motion": "C 98%; shifts C₂ groups"}, {"frequency_cm-1": 1203, "symmetry": "A1g", "kinetic_energy_and_motion": "C 100%; stretches C–C"}], "optical_modes_by_where_symmetry_allows_them": {"Raman": "3A1g + B1g + 4Eg", "infrared": "3A2u + 3Eu"}}, "ground_state": {"method": "r²SCAN", "program": "dft", "energy_above_hull_meV_per_atom": 9, "magnetic_order": "none"}, "notes_on_the_results": {"notes": ["In r²SCAN the crystal has no gap, so any laser would be in resonance.", "A separate calculation of its harmonic spectrum, by frozen waves, found no imaginary mode at its own wavevectors.", "The remaining notes are on the crystal's structure and ground state.", "Another structure of this formula, one built by analogy with a form of LuCoC₂, in space group Amm2, lies 7 meV per atom below the crystal."]}, "run_times": {"this_property": ["r²SCAN DFPT Γ-point phonons with their ground state (8 atoms, 1,152 k-points): 4.0 min on 16 vCPUs (AMD EPYC)."]}}